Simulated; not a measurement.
{"formula": "BaCaGaGe", "space_group": "Amm2", "property": "orbital make-up of the electronic states", "method": {"name": "r²SCAN, with Löwdin's projections of the states", "program": "our DFT code", "known_error": "In our tests on 61 crystals, our DFT code and VASP agreed within 0.05 eV on a centre and 1 point on a share nine times in ten, but another choice of orbitals often changes a share by 10 to 60% of itself, and typically moves a centre by 0.1 eV, or by 0.3 for an early metal's d and 0.7 for a metal's p."}, "notes": ["Our DFT code projects the states on free atoms' orbitals, made orthogonal by Löwdin's method, and our own script averages over energy, so counts and shares are approximate.", "A shell's centre is the mean energy of the middle 80% of its filled states, over all its element's atoms, and its marks are the means around their 10% and 90% points. Its count includes its share of the bonds, so a formally empty shell has one too.", "Energies are from the Fermi level, and states are counted down to −17 eV. A shell may have gaps between its marks, so its centre is a mean and needn't be a level. Weight in a distant band can pull a mark far out, and the centre too.", "Densities of states are of both spins, and are converged to about 5%, except beside narrow peaks and in dips. Those at the Fermi level are averaged over about 0.1 eV, so beside a steep edge they take in its tail.", "The rest of the states lies in shells that aren't named, such as most elements' outer s, or in no orbital, as between the atoms. Most metals' empty p shells aren't projected on, so their neighbours' counts and shares take in part of that weight.", "The empty d shells of Ba and Ca are projected on for the shares, and not for the counts.", "The d shells of Ba and Ca are wide enough to take in part of the neighbours' states, so their weight at the Fermi level can be too high.", "These states are calculated without spin–orbit coupling, which would split Ba 5p."], "structure": {"cell": {"a": 4.237, "b": 4.63, "c": 12.565}, "sites": [["Ba", "2a", 0, 0, 0], ["Ca", "2b", 0.5, 0, 0.2677], ["Ga", "2a", 0, 0, 0.7182], ["Ge", "2b", 0.5, 0, 0.5971]], "relaxed_in": "r²SCAN", "starting_structure": "a calculated one from the Alexandria database"}, "values": {"filled_shells": {"Ba 5p": {"electrons_per_atom": 6.0, "centre_eV": -13.73, "lower_mark_eV": -13.9, "upper_mark_eV": -13.3}, "Ga 4s": {"electrons_per_atom": 1.4, "centre_eV": -5.82, "lower_mark_eV": -8.9, "upper_mark_eV": -2.7}, "Ga 4p": {"electrons_per_atom": 2.8, "centre_eV": -1.72, "lower_mark_eV": -6.6, "upper_mark_eV": -0.3}, "Ge 4s": {"electrons_per_atom": 1.5, "centre_eV": -7.87, "lower_mark_eV": -9.2, "upper_mark_eV": -4.4}, "Ge 4p": {"electrons_per_atom": 3.6, "centre_eV": -1.76, "lower_mark_eV": -5.3, "upper_mark_eV": -0.6}}, "states_at_the_fermi_level_per_eV_per_atom": 0.34, "mean_states_per_eV_per_atom_in_ranges_from_the_fermi_level": {"−1.5 to 0 eV": 0.7, "−0.3 to 0 eV": 0.43, "0 to 0.3 eV": 0.33, "0 to 1.5 eV": 0.52}, "shares_at_the_fermi_level_percent": {"Ga 4p": 31, "Ca 3d": 23, "Ba 5d": 23, "Ge 4p": 15, "Ga 4s": 1, "the rest": 6}, "states_at_the_fermi_level_per_eV_per_atom_of_its_element": {"Ba 5d": 0.31, "Ca 3d": 0.31, "Ga 4s": 0.015, "Ga 4p": 0.42, "Ge 4s": 0.006, "Ge 4p": 0.2}}, "ground_state": {"method": "r²SCAN", "program": "our DFT code", "energy_above_hull_meV_per_atom": 63, "magnetic_order": "none"}, "notes_on_the_results": {"notes": ["Within 1.5 eV of the Fermi level the density of states, per eV and atom and averaged over about 0.1 eV, is highest (1.08) at the upper end of that range. Within 1.5 eV of the Fermi level it is lowest (0.33) at +0.15 eV."]}, "run_times": {"this_property": ["Our DFT code, r²SCAN single point with density of states, 2 runs (4 atoms, 576 k-points, 3,600-point k-mesh for the density of states): 27 to 28 s each on 16 vCPUs (AMD EPYC).", "Of these, the runs added for the analysis of the shells (methods run: r²SCAN) used 7.2 vCPU-minutes.", "Of these, the runs added for the analysis of the Fermi level (methods run: r²SCAN) used 7.5 vCPU-minutes.", "A calculation may also rest on runs that weren't added for it."]}}